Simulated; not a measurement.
{"formula": "Bi2Si2O7", "space_group": "C2/m", "property": "vacancy", "of": {"defect": "O vacancy", "charge": 0}, "method": {"name": "r²SCAN supercell, relaxed in a fixed cell", "program": "dft", "known_error": "In 25 pure metals the vacancy's energy was 0.3 eV from the measured one on average and up to 1.1 eV off, and O's in twelve oxides 0.8 eV and up to 1.9; no alloy or metallic compound was checked, and of magnetic compounds only two oxides, whose O vacancies were 0.3 and 0.9 eV too high."}, "notes": ["Only the neutral defect was calculated, though in a crystal with a gap a charged one may cost less.", "An element's sites are numbered in the order in which the structure lists them.", "The values leave out spin–orbit coupling.", "The remaining notes are on the crystal's structure and ground state.", "With spin–orbit coupling a gap in r²SCAN is usually too narrow, so it needn't be nearer the real one than the gap without."], "values": {"formation_energy_with_its_atom_put_in_its_element_eV": null, "element_as": null, "change_of_net_moment_muB": null}, "structure": {"cell": {"a": 7.093, "b": 9.271, "c": 4.714, "beta": 99.98}, "sites": [["Bi", "4g", 0, 0.3061, 0], ["Si", "4i", 0.2185, 0, 0.4286], ["O", "2c", 0, 0, 0.5], ["O", "4i", 0.3691, 0, 0.7356], ["O", "8j", 0.2504, 0.1456, 0.2511]], "relaxed_in": "r²SCAN", "starting_structure": "a calculated one, made by putting other elements into a structure from the Materials Project or the Crystallography Open Database and relaxing it with the learned potential PET-OMat"}, "ground_state": {"method": "r²SCAN", "program": "dft", "energy_above_hull_meV_per_atom": 53, "magnetic_order": "none"}, "notes_on_the_results": {"notes": ["Its energy isn't settled. It moves atoms over 5.0 Å away by up to 0.5 Å, so the whole supercell is changing its structure. The crystal itself has a lower form, into which the defect lets it relax. With the atom put back, the supercell of 88 atoms relaxes to 6 meV per atom under the crystal, or 0.51 eV in all. There O has moved furthest, by 0.39 Å, and to within 0.1 Å the space group is C2/c. In a supercell of 88 atoms that repeats every 10.8 Å, the calculation gave 5.03 eV for the vacancy on O3, against O₂ molecules. The vacancy is set against the supercell relaxed without it, which lies 0.51 eV under the undistorted crystal. A lone vacancy's energy in this crystal may be very different, so nothing here counts as a value. A learned potential (PET-OMat) gave DFT its first guess.", "The remaining notes are on the crystal's structure and ground state.", "Without spin–orbit coupling, a wide gap in r²SCAN of an oxide of Bi is typically within about 10% of the measured edge of absorption."]}, "run_times": {"this_property": ["The learned potential PET-OMat, relaxations of a supercell with a vacancy (87 atoms, 3 defect positions): 3.1 min on 16 vCPUs (AMD EPYC).", "r²SCAN relaxation in a fixed cell, 6 runs (4 k-points): from 1.9 min (88 atoms, 6 steps) to 6.7 min (87 atoms, 17 steps) on 16 vCPUs, summing to 23 min.", "r²SCAN single point, 15 runs: from 13 s (87 atoms, 4 k-points) to 1.9 min (87 atoms, 4 k-points, spin-polarised) on 16 vCPUs, summing to 15 min.", "r²SCAN single point, 2 runs (11 atoms): 5 s (32 k-points) and 10 s (128 k-points) on 4 vCPUs (AMD EPYC).", "Together these used 11 vCPU-hours.", "Its runs, timed or not, include those on the perfect crystal, but not any shared ones behind its element's energy."]}}